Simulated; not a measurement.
{"formula": "Y3Fe3Bi", "space_group": "P6_3/m", "property": "magnetic ground state among collinear orders", "method": {"name": "r²SCAN", "program": "dft", "known_error": "On metals of V to Ni other than oxides and halides in our tests, it told rightly whether a magnet has a net moment or is an antiferromagnet in 82 of 96, made strong magnets' net moments 14% too large on average, and gave moments to 13 of 22 that have no magnetic order. Its competing phases and elements may have used any of our builds. Put on one zero, their energies agreed within 0.13 meV per atom in nine of ten, but about one magnetic run in fifty ended in another state."}, "notes": ["The moments are spins alone, and a site's is that within a sphere whose radius is about 0.4 of its atom's shortest bond.", "The values with spin–orbit coupling rest on a further run, with no atom moved and the spins started along c. All the others leave it out.", "Moments that are too large can reverse the polarisation's sign, as they do in iron.", "r²SCAN puts the magnetic metals Cr, Fe and Co too low in energy beside many of their compounds, so one that has been made can seem unstable, most of all where that element is among its competing phases.", "In our tests r²SCAN made most magnetic metals' net moments too large, a few by over half. A weak moment can be several times too large, and even a large one may not be real."], "caution": "Some of these results are doubtful; see the notes after them.", "structure": {"cell": {"a": 9.278, "c": 4.335}, "sites": [["Y", "6h", 0.3979, 0.0813, 0.25], ["Fe", "6h", 0.0221, 0.8654, 0.25], ["Bi", "2c", "1/3", "2/3", 0.25]], "relaxed_in": "r²SCAN", "starting_structure": "a calculated one from the Alexandria database"}, "values": {"magnetic_order": "ferromagnetic", "kind_of_order_is_decided_in_this_method": true, "net_moment_μB_per_formula_unit": 6.06, "magnetisation_T": 0.44, "site_moments_μB": {"Y": -0.21, "Fe": 2.66, "Bi": 0.05}, "spin_polarisation_at_fermi_level_percent": -25, "with_spin_orbit": {"sizes_of_spin_moments_μB": {"Y": 0.21, "Fe": 2.66}, "net_spin_moment_μB_per_formula_unit": 6.07}, "without_it_on_the_same_k_points": {"sizes_of_spin_moments_μB": {"Y": 0.21, "Fe": 2.67}, "net_spin_moment_μB_per_formula_unit": 6.12}, "list_of_orders": [{"order": "parallel spins", "energy_meV_per_magnetic_atom": 0}, {"order": "spins opposed in none of the Fe–Fe pairs at 2.36 Å, none at 2.56 Å and 2/3 at 6.93 Å", "energy_meV_per_magnetic_atom": 13.1}, {"order": "spins opposed in none of the Fe–Fe pairs at 2.36 Å, half at 2.56 Å and half at 6.93 Å", "energy_meV_per_magnetic_atom": 144}, {"order": "spins opposed in 2/3 of the Fe–Fe pairs at 2.36 Å, 1/3 at 2.56 Å and all at 6.93 Å", "energy_meV_per_magnetic_atom": 261}]}, "ground_state": {"method": "r²SCAN", "program": "dft", "energy_above_hull_meV_per_atom": 111}, "notes_on_the_results": {"notes": ["By their coarse meshes of k-points, the list's energies can be several meV off.", "The polarisation is averaged over about 0.1 eV, and is negative since it favours the minority spin.", "This is the lowest state found from nine collinear starts. The list's distances and energies, per Fe, are from rougher runs with fewer k-points, on the structure relaxed from parallel spins. With the two compared states relaxed and with the full k-points, the best other state lies 13.3 meV per Fe higher. The list leaves out further states, from +281 up."]}}